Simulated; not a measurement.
{"formula": "La3SbS6", "space_group": "Cmc2_1", "property": "band gap under pressure", "method": {"name": "r²SCAN+rVV10, from cells of slightly less and more volume with the shape and atoms relaxed, at 0 K", "program": "dft", "known_error": "In our tests of r²SCAN on nine mostly stiff crystals without moments, the gap's dE/d ln V was on average 1.0 eV from the measured one and its dE/dP 7 meV per GPa, though a soft crystal's error per GPa can be many times that."}, "notes": ["The slopes leave out spin–orbit coupling, which can change them.", "The remaining notes are on the crystal's structure and ground state.", "The gap in r²SCAN+rVV10 is typically 20 to 30% too narrow, by our tests."], "caution": "Some of these results are doubtful; see the notes after them.", "values": {"gap_slope_with_pressure_meV_per_GPa": -197, "gap_slope_with_log_volume_eV": 8.39, "least_direct_gap_slope_with_log_volume_eV": 8.9, "hydrostatic_bulk_modulus_GPa": 42.6}, "structure": {"cell": {"a": 11.065, "b": 13.846, "c": 7.078}, "sites": [["La", "4a", 0, 0.0998, 0], ["La", "8b", 0.186, 0.3979, 0.0814], ["Sb", "4a", 0, 0.326, 0.6091], ["S", "4a", 0, 0.2699, 0.2306], ["S", "4a", 0, 0.4849, 0.8358], ["S", "8b", 0.162, 0.2412, 0.7846], ["S", "8b", 0.1638, 0.024, 0.2892]], "relaxed_in": "r²SCAN+rVV10", "starting_structure": "a calculated one from the Alexandria database"}, "ground_state": {"method": "r²SCAN+rVV10", "program": "dft", "energy_above_hull_meV_per_atom": 49, "band_gap_eV": 1.52, "band_gap_with_spin_orbit_eV": 1.5, "magnetic_order": "none"}, "notes_on_the_results": {"notes": ["With 2% less and more volume (steps of 0.02 in ln V), and the shape and atoms relaxed, the pressure changes by +1.00 and −0.70 GPa, which is a bulk modulus of 42.6 GPa. Each 1% of volume changes a by 0.26%, b by 0.18% and c by 0.56%.", "The r²SCAN+rVV10 gap changes by −160 meV when squeezed and by +176 meV when stretched, so dE/d ln V is 8.39 eV and dE/dP is −197.1 meV per GPa.", "The least direct gap changes by −170 meV when squeezed and by +186 meV when stretched, so its dE/d ln V is 8.90 eV and its dE/dP is −209.2 meV per GPa.", "A small strain leads to a lower energy, so the structure may be unstable, and these results are for it with its symmetry kept."]}, "run_times": {"this_property": ["r²SCAN+rVV10 relaxation in a fixed cell, 8 runs (20 atoms, 90 k-points): from 33 s (3 steps) to 72 s (7 steps) on 16 vCPUs (AMD EPYC), summing to 7.0 min.", "r²SCAN+rVV10 single point with band energies, 3 runs (20 atoms, 16 k-points): from 16 s (bands at 33 k-points) to 18 s (bands at 28 k-points) on 16 vCPUs (AMD EPYC), summing to 51 s.", "Together these used 2.1 vCPU-hours."]}}